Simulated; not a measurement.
{"formula": "PtO2", "space_group": "Pa-3", "property": "spin–orbit splittings at the band edges", "method": {"name": "r²SCAN with spin–orbit coupling", "program": "dft", "known_error": "In our tests on 11 semiconductors with no atom heavier than tellurium, r²SCAN's split-off energies were typically 5% under the measured ones (in Carrier and Wei, arXiv:cond-mat/0403409), while its gaps are usually too narrow, and its spin splittings have had only one test against measurement (Sakano et al., arXiv:1205.3005)."}, "notes": ["The bands, and so the gap, were made self-consistent with spin–orbit coupling, with no atom moved.", "The remaining notes are on the crystal's structure and ground state.", "A real form can lie above another if it is made at high pressure or temperature. DFT can also misrank two forms, as r²SCAN puts rutile above anatase, and hcp Co above bcc."], "caution": "The crystal's structure or ground state is in some doubt; see the notes after the results.", "values": {"r²SCAN_gap_without_the_coupling_eV": 0.08, "r²SCAN_gap_with_the_coupling_eV": 0.0}, "measured": ["Measured on PtO2 (P-3m1): band gap 1.3 eV (film, optical)."], "structure": {"cell": {"a": 4.919}, "sites": [["Pt", "4a", 0, 0, 0], ["O", "8c", 0.3443, 0.3443, 0.3443]], "relaxed_in": "r²SCAN", "starting_structure": "a calculated one from the Materials Project"}, "ground_state": {"method": "r²SCAN", "program": "dft", "energy_above_hull_meV_per_atom": 54, "magnetic_order": "none"}, "notes_on_the_results": {"notes": ["With the coupling any gap is under 0.05 eV in this functional, so there are no band edges to tell of.", "HSE06 with the coupling keeps a gap, of 1.05 eV.", "The remaining notes are on the crystal's structure and ground state.", "The crystal lies 54 meV per atom above another structure of this formula, a measured one (COD 1530633) in space group Pnnm.", "In r²SCAN, a gap as narrow as this crystal's is often half the real one, or less."]}, "run_times": {"this_property": ["r²SCAN+SOC single point with band energies (12 atoms, 250 k-points, with a search for the band edges over many further k-points): 6 s on 16 vCPUs (AMD EPYC)."]}}